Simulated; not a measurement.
{"formula": "Sr3Zn4Ga4", "space_group": "Immm", "property": "plasma frequency and Fermi velocity", "method": {"name": "r²SCAN", "program": "The DFT code and BoltzTraP2 26.3.1", "known_error": "In our tests on 28 metals, its plasma frequencies missed the measured ones by 13% in the median and were mostly too high, most of all in the magnets Fe and FeSn, at 1.7 and 2.6 times the measured."}, "notes": ["BoltzTraP2 interpolated the bands from 1013 irreducible k-points. The sums over the Fermi surface are at 300 K, without spin–orbit coupling. The plasma frequency is Drude's, unscreened. All electrons are taken to have one mean free path λ, which isn't calculated. Correlations that make electrons heavier are left out."], "values": {"plasma_frequency_eV": 4.62, "rms_fermi_velocity_1e5_m_per_s": 6.51, "resistivity_times_mean_free_path_1e-16_ohm_m2": 15.4, "lowest_plasma_frequency_eV": 3.8, "highest_plasma_frequency_eV": 5.33, "resistivity_times_mean_free_path_along_best_axis_1e-16_ohm_m2": 11.3, "resistivity_times_mean_free_path_along_worst_axis_1e-16_ohm_m2": 25.4}, "structure": {"cell": {"a": 4.361, "b": 4.417, "c": 26.065}, "sites": [["Sr", "2a", 0, 0, 0], ["Sr", "4j", 0.5, 0, 0.349], ["Zn", "4i", 0, 0, 0.2503], ["Zn", "4j", 0.5, 0, 0.0977], ["Ga", "4i", 0, 0, 0.45], ["Ga", "4j", 0.5, 0, 0.1961]], "relaxed_in": "r²SCAN", "starting_structure": "a calculated one from the Alexandria database"}, "ground_state": {"method": "r²SCAN", "program": "dft", "energy_above_hull_meV_per_atom": 29, "magnetic_order": "none"}, "notes_on_the_results": {"notes": ["The plasma frequency is 5.33 eV along a, 4.61 along b and 3.80 along c, with a root mean square of 4.62. On their own k-mesh, these sums have 0.44 states per eV and atom at the Fermi level.", "The resistivity times λ is 11.3 × 10⁻¹⁶ Ω m² along a, 14.9 along b and 25.4 along c, with a harmonic mean of 15.4."]}, "run_times": {"this_property": ["r²SCAN single point with band energies, 7 runs (11 atoms, 200 k-points): from 9 s (bands at 67 k-points) to 34 s (bands at 1,013 k-points) on 16 vCPUs (AMD EPYC), summing to 2.3 min.", "BoltzTraP2, band interpolation and Boltzmann transport, 4 runs (11 atoms, 9 bands): from 6 s (67 irreducible k-points) to 13 s (1,013 irreducible k-points) on 4 vCPUs (AMD EPYC), summing to 35 s.", "Together these used 40 vCPU-minutes."]}}